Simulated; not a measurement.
{"formula": "LaCd", "space_group": "Pm-3m", "property": "plasma frequency and Fermi velocity", "method": {"name": "r²SCAN", "program": "The DFT code and BoltzTraP2 26.3.1", "known_error": "In our tests on 28 metals, its plasma frequencies missed the measured ones by 13% in the median and were mostly too high, most of all in the magnets Fe and FeSn, at 1.7 and 2.6 times the measured."}, "notes": ["BoltzTraP2 interpolated the bands from 140 irreducible k-points. The sums over the Fermi surface are at 300 K, without spin–orbit coupling. The plasma frequency is Drude's, unscreened. All electrons are taken to have one mean free path λ, which isn't calculated. Correlations that make electrons heavier are left out.", "These are the figures of the magnetic order that is given, and can change much with that order."], "caution": "The crystal's structure or ground state is in some doubt; see the notes after the results.", "structure": {"cell": {"a": 3.93}, "sites": [["La", "1a", 0, 0, 0], ["Cd", "1b", 0.5, 0.5, 0.5]], "relaxed_in": "r²SCAN", "starting_structure": "a measured one from the Crystallography Open Database"}, "values": {"plasma_frequency_eV": 4.24, "rms_fermi_velocity_1e5_m_per_s": 4.61, "resistivity_times_mean_free_path_1e-16_ohm_m2": 14.0, "spin_polarisation_of_current_percent": -19}, "ground_state": {"method": "r²SCAN", "program": "dft", "energy_above_hull_meV_per_atom": 0, "magnetic_order": "ferromagnetic"}, "notes_on_the_results": {"notes": ["The mean plasma frequency is 2.70 eV for the majority spin and 3.26 eV for the minority spin, which add in squares. In these sums the two spins have 0.65 and 0.33 states per eV and atom, with root-mean-square velocities of 3.60 and 6.17 × 10⁵ m/s. With one relaxation time, the current's spin polarisation is 19%, in favour of the minority spin.", "The remaining notes are on the crystal's structure and ground state.", "DFT often gives a metal weak moments that the real one lacks, so this one's may not be real."]}, "run_times": {"this_property": ["r²SCAN single point with band energies, 3 runs (2 atoms, 3,456 k-points, spin-polarised): from 13 s (bands at 320 k-points) to 18 s (bands at 140 k-points) on 4 vCPUs, summing to 47 s.", "BoltzTraP2, band interpolation and Boltzmann transport, 2 runs (2 atoms, 6 bands): 8 s (60 irreducible k-points) and 8 s (140 irreducible k-points) on 4 vCPUs (AMD EPYC).", "Together these used 4.2 vCPU-minutes."]}}